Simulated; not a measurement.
{"series": "Ions by the loss of OH from Ti(NMe2)₄₋ₙ(OH)ₙ, in the gas", "what_changes": "the number of NMe2 ligands that OH replaces, n", "about": "These values are gathered from the members' own records, and the series may have further members that aren't given here. A pair of members is compared in the methods that have both. The methods disagree on it if two put it in opposite orders, each by more than any stated margin, and it's otherwise too close to tell if one is within that margin. Signs are counted likewise. A percentage is null where the mean size is within the margin. Agreement between methods doesn't show that they're right.", "quantities": [{"quantity": "the threshold at 0 K of dissociative attachment, with the electron on what is lost, in eV", "methods_and_checks": ["A threshold is the least energy that an electron has to bring for the parts at rest, with no barrier or resonance calculated, and a negative one means that the step gives out energy. Single points in PySCF, in a triple-zeta basis with diffuse functions (quadruple zeta for CCSD(T)), on ωB97X-D3(BJ) structures, with a shared spin–orbit shift and, unless the value is vertical, zero-point energy. A member may never have been made. Each ion has the lowest form that any start reached. Other isomers weren't searched for, and may lie lower. Thresholds of attachment aren't checked against measurements."], "members": [{"member": "e⁻ + Ti(NMe2)2(OH)2 → Ti(NMe2)2(OH) + OH⁻", "ωB97M-V": 2.97, "PBE0-D3(BJ)": 3.09, "r²SCAN-D4": 3.28, "B2GP-PLYP-D3(BJ)": 3.2}, {"member": "e⁻ + Ti(NMe2)(OH)3 → Ti(NMe2)(OH)2 + OH⁻", "ωB97M-V": 2.73, "PBE0-D3(BJ)": 2.88, "r²SCAN-D4": 3.08, "B2GP-PLYP-D3(BJ)": 2.92, "CCSD(T)": 2.92}, {"member": "e⁻ + Ti(OH)4 → Ti(OH)3 + OH⁻", "ωB97M-V": 2.64, "PBE0-D3(BJ)": 2.81, "r²SCAN-D4": 3.05, "B2GP-PLYP-D3(BJ)": 2.79, "CCSD(T)": 2.8}], "agreement": {"margin": 0.05, "all methods": {"on_each_member's_sign": {"agree": 3, "disagree": 0}, "on_each_pair's_order": {"agree": 2, "disagree": 0, "too_close_to_tell": 1}}, "PBE0-D3(BJ) against ωB97M-V": {"on_each_member's_sign": {"agree": 3, "disagree": 0}, "on_each_pair's_order": {"agree": 3, "disagree": 0}, "mean_difference": 0.147, "mean_absolute_difference_as_percent_of_the_mean_size": 5.3, "mean_absolute_difference_in_changes_between_members_as_percent_of_their_mean_size": 15.2}, "r²SCAN-D4 against ωB97M-V": {"on_each_member's_sign": {"agree": 3, "disagree": 0}, "on_each_pair's_order": {"agree": 2, "disagree": 0, "too_close_to_tell": 1}, "mean_difference": 0.357, "mean_absolute_difference_as_percent_of_the_mean_size": 12.8, "mean_absolute_difference_in_changes_between_members_as_percent_of_their_mean_size": 30.3}, "B2GP-PLYP-D3(BJ) against ωB97M-V": {"on_each_member's_sign": {"agree": 3, "disagree": 0}, "on_each_pair's_order": {"agree": 3, "disagree": 0}, "mean_difference": 0.19, "mean_absolute_difference_as_percent_of_the_mean_size": 6.8, "mean_absolute_difference_in_changes_between_members_as_percent_of_their_mean_size": 24.2}, "CCSD(T) against ωB97M-V": {"on_each_member's_sign": {"agree": 2, "disagree": 0}, "on_each_pair's_order": {"agree": 1, "disagree": 0}, "mean_difference": 0.175, "mean_absolute_difference_as_percent_of_the_mean_size": 6.5, "mean_absolute_difference_in_changes_between_members_as_percent_of_their_mean_size": 33.3}}}, {"quantity": "the threshold at 0 K of dissociative ionisation, in eV", "methods_and_checks": ["A threshold is the least energy that an electron has to bring for the parts at rest, with no barrier or resonance calculated, and a negative one means that the step gives out energy. Single points in PySCF, in a triple-zeta basis with diffuse functions (quadruple zeta for CCSD(T)), on ωB97X-D3(BJ) structures, with a shared spin–orbit shift and, unless the value is vertical, zero-point energy. A member may never have been made. Each ion has the lowest form that any start reached. Other isomers weren't searched for, and may lie lower. The check that follows covers only the members that are marked as within it. On 16 measured thresholds of dissociative ionisation (of halomethanes, three hydrides and three carbonyls), ωB97M-V is off by a mean of 0.25 eV (2.1%), which passes the limit of 3% that was set beforehand, as do its trends."], "members": [{"member": "e⁻ + Ti(NMe2)2(OH)2 → Ti(NMe2)2(OH)⁺ + OH + 2 e⁻", "ωB97M-V": 10.83, "PBE0-D3(BJ)": 10.68, "r²SCAN-D4": 10.71, "B2GP-PLYP-D3(BJ)": 10.72}, {"member": "e⁻ + Ti(NMe2)(OH)3 → Ti(NMe2)(OH)2⁺ + OH + 2 e⁻", "ωB97M-V": 11.09, "PBE0-D3(BJ)": 10.98, "r²SCAN-D4": 11.05, "B2GP-PLYP-D3(BJ)": 11.01, "CCSD(T)": 11.16}, {"member": "e⁻ + Ti(OH)4 → Ti(OH)3⁺ + OH + 2 e⁻", "ωB97M-V": 11.81, "PBE0-D3(BJ)": 11.73, "r²SCAN-D4": 11.79, "B2GP-PLYP-D3(BJ)": 11.81, "CCSD(T)": 11.95}], "agreement": {"margin": 0.05, "all methods": {"on_each_member's_sign": {"agree": 3, "disagree": 0}, "on_each_pair's_order": {"agree": 3, "disagree": 0}}, "PBE0-D3(BJ) against ωB97M-V": {"on_each_member's_sign": {"agree": 3, "disagree": 0}, "on_each_pair's_order": {"agree": 3, "disagree": 0}, "mean_difference": -0.113, "mean_absolute_difference_as_percent_of_the_mean_size": 1.0, "mean_absolute_difference_in_changes_between_members_as_percent_of_their_mean_size": 7.1}, "r²SCAN-D4 against ωB97M-V": {"on_each_member's_sign": {"agree": 3, "disagree": 0}, "on_each_pair's_order": {"agree": 3, "disagree": 0}, "mean_difference": -0.06, "mean_absolute_difference_as_percent_of_the_mean_size": 0.5, "mean_absolute_difference_in_changes_between_members_as_percent_of_their_mean_size": 10.2}, "B2GP-PLYP-D3(BJ) against ωB97M-V": {"on_each_member's_sign": {"agree": 3, "disagree": 0}, "on_each_pair's_order": {"agree": 3, "disagree": 0}, "mean_difference": -0.0633, "mean_absolute_difference_as_percent_of_the_mean_size": 0.6, "mean_absolute_difference_in_changes_between_members_as_percent_of_their_mean_size": 11.2}, "CCSD(T) against ωB97M-V": {"on_each_member's_sign": {"agree": 2, "disagree": 0}, "on_each_pair's_order": {"agree": 1, "disagree": 0}, "mean_difference": 0.105, "mean_absolute_difference_as_percent_of_the_mean_size": 0.9, "mean_absolute_difference_in_changes_between_members_as_percent_of_their_mean_size": 9.7}}}, {"quantity": "the threshold at 0 K of dissociative attachment, with the electron on what remains, in eV", "methods_and_checks": ["A threshold is the least energy that an electron has to bring for the parts at rest, with no barrier or resonance calculated, and a negative one means that the step gives out energy. Single points in PySCF, in a triple-zeta basis with diffuse functions (quadruple zeta for CCSD(T)), on ωB97X-D3(BJ) structures, with a shared spin–orbit shift and, unless the value is vertical, zero-point energy. A member may never have been made. Each ion has the lowest form that any start reached. Other isomers weren't searched for, and may lie lower. Thresholds of attachment aren't checked against measurements."], "members": [{"member": "e⁻ + Ti(NMe2)2(OH)2 → Ti(NMe2)2(OH)⁻ + OH", "note": "The methods disagree on the spin of Ti(NMe2)2(OH)⁻: the triplet is lower in PBE0-D3(BJ) and B2GP-PLYP-D3(BJ), by up to 0.10 eV. The relaxed Ti(NMe2)2(OH)⁻ is taken as the singlet in every method. In ωB97M-V, Ti(NMe2)2(OH)⁻ is a mixture of spins (⟨S²⟩ is 0.16, against 0.00 for a pure singlet), and no energy is corrected for that.", "ωB97M-V": 4.66, "PBE0-D3(BJ)": 4.75, "r²SCAN-D4": 4.91, "B2GP-PLYP-D3(BJ)": 5.1}, {"member": "e⁻ + Ti(NMe2)(OH)3 → Ti(NMe2)(OH)2⁻ + OH", "note": "The methods disagree on the spin of Ti(NMe2)(OH)2⁻: the triplet is lower in PBE0-D3(BJ), by up to 0.04 eV. The relaxed Ti(NMe2)(OH)2⁻ is taken as the singlet in every method.", "ωB97M-V": 4.39, "PBE0-D3(BJ)": 4.5, "r²SCAN-D4": 4.67, "B2GP-PLYP-D3(BJ)": 4.59, "CCSD(T)": 4.5}, {"member": "e⁻ + Ti(OH)4 → Ti(OH)3⁻ + OH", "ωB97M-V": 4.17, "PBE0-D3(BJ)": 4.32, "r²SCAN-D4": 4.54, "B2GP-PLYP-D3(BJ)": 4.34, "CCSD(T)": 4.27}], "agreement": {"margin": 0.05, "all methods": {"on_each_member's_sign": {"agree": 3, "disagree": 0}, "on_each_pair's_order": {"agree": 3, "disagree": 0}}, "PBE0-D3(BJ) against ωB97M-V": {"on_each_member's_sign": {"agree": 3, "disagree": 0}, "on_each_pair's_order": {"agree": 3, "disagree": 0}, "mean_difference": 0.117, "mean_absolute_difference_as_percent_of_the_mean_size": 2.6, "mean_absolute_difference_in_changes_between_members_as_percent_of_their_mean_size": 12.2}, "r²SCAN-D4 against ωB97M-V": {"on_each_member's_sign": {"agree": 3, "disagree": 0}, "on_each_pair's_order": {"agree": 3, "disagree": 0}, "mean_difference": 0.3, "mean_absolute_difference_as_percent_of_the_mean_size": 6.8, "mean_absolute_difference_in_changes_between_members_as_percent_of_their_mean_size": 24.5}, "B2GP-PLYP-D3(BJ) against ωB97M-V": {"on_each_member's_sign": {"agree": 3, "disagree": 0}, "on_each_pair's_order": {"agree": 3, "disagree": 0}, "mean_difference": 0.27, "mean_absolute_difference_as_percent_of_the_mean_size": 6.1, "mean_absolute_difference_in_changes_between_members_as_percent_of_their_mean_size": 55.1}, "CCSD(T) against ωB97M-V": {"on_each_member's_sign": {"agree": 2, "disagree": 0}, "on_each_pair's_order": {"agree": 1, "disagree": 0}, "mean_difference": 0.105, "mean_absolute_difference_as_percent_of_the_mean_size": 2.5, "mean_absolute_difference_in_changes_between_members_as_percent_of_their_mean_size": 4.5}}}]}